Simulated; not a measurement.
{"formula": "MgFe6Ga6", "space_group": "Immm", "property": "magnetic moments under pressure", "method": {"name": "r²SCAN, from cells of slightly less and more volume with the shape and atoms relaxed, at 0 K", "program": "dft", "known_error": "In our tests of r²SCAN on three strongly magnetic metals, the net moment's fall with pressure was within 12% of the measured one in two of them, but three times too small in YFe₂, and in 29 crystals whose d ln m/d ln V was 1 or more, another meta-GGA found no magnetic order in half, and typically differed by a factor of two in the rest."}, "notes": ["The remaining notes are on the crystal's structure and ground state.", "r²SCAN can give a metal moments that are too large, or that the real one lacks, and can choose the wrong order."], "values": {"log_moment_slope_with_log_volume": 0.93, "hydrostatic_bulk_modulus_GPa": 117}, "structure": {"cell": {"a": 4.992, "b": 8.463, "c": 8.614}, "sites": [["Mg", "2a", 0, 0, 0], ["Fe", "4h", 0, 0.254, 0.5], ["Fe", "8k", 0.25, 0.25, 0.25], ["Ga", "4g", 0, 0.3148, 0], ["Ga", "4i", 0, 0, 0.3401], ["Ga", "4j", 0.5, 0, 0.1763]], "relaxed_in": "r²SCAN", "starting_structure": "a calculated one, made by putting other elements into a structure from the Materials Project or the Crystallography Open Database and relaxing it with the learned potential PET-OMat"}, "ground_state": {"method": "r²SCAN", "program": "dft", "energy_above_hull_meV_per_atom": 0, "magnetic_order": "antiferromagnetic"}, "notes_on_the_results": {"notes": ["With 2% less and more volume (steps of 0.02 in ln V), and the shape and atoms relaxed, in the same magnetic order, the pressure changes by +2.44 and −2.22 GPa, which is a bulk modulus of 117 GPa. Each 1% of volume changes a by 0.31%, b by 0.38% and c by 0.31%.", "The integral of the spin density's size, which is 1.25 μB per atom, changes by −1.87% when squeezed and by +1.84% when stretched, so d ln m/d ln V is 0.93."]}, "run_times": {"this_property": ["r²SCAN relaxation in a fixed cell, 8 runs (26 atoms, 224 k-points, spin-polarised): from 44 s (3 steps) to 2.5 min (4 steps) on 16 vCPUs, summing to 12 min."]}}